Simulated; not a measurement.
{"step": "CHCHCHCHC(C)O* → CCHCHCHC(C)O* + H*", "face": "Ir(211)", "about": "Part of a network of reactions for the thermal atomic layer deposition of Ir on itself. The slab was cut from the crystal at rev-vdW-DF2's lattice (a = 3.859 Å), and is 8.5 Å thick, with its lowest 50% of atoms held. It has (111) terraces three atoms wide, between (100) steps. In rev-vdW-DF2's tests of this slab with Cl, CO and an adatom, a finer k-mesh than the energies' moved an energy of adsorption by up to 0.008 eV (0.4%), a wider cell (where the site was the same) by 0.009 eV (0.5%), and more held layers by 0.02 eV (1.2%), where the percentages are of those energies' mean size.", "method": "Plane-wave PAW DFT in our DFT code. rev-vdW-DF2 made the structures and vibrations, from starts that learned potentials proposed, and r²SCAN+rVV10, optB88-vdW and RPBE are single points on those structures. optB88-vdW is close kin to rev-vdW-DF2, so their agreement shows little, and RPBE has no dispersion, so it binds large fragments too weakly. A star marks what is adsorbed. Each fragment is alone in its cell on a clean face, where a film that grows is crowded and rough. Energies are electronic, with no zero-point energy unless they say so. The slab is Ir72, with its lowest 36 atoms held, in a cell of 1.09 nm² by 25 Å, with a dipole correction. Its k-mesh is 2×2 shifted for structures and 3×3 shifted for energies, which are extrapolated from a Gaussian smearing of 0.2 eV. Each energy had a search for lower electronic states. rev-vdW-DF2's also tested for a magnet, and the other methods have spin only where it found one. Wavenumbers are with the slab held still, so by the reduced mass the stretch of a bond to one of its atoms is too low, by up to about half where that atom is much the lighter. Reactants and products are each at their lowest found, and apart, from runs that aren't among those timed here. Atoms count as bonded within 1.22 times the sum of their covalent radii plus 0.1 Å, and hollows of different stacking aren't told apart.", "search": "The learned potential PET-MAD began 18 scans and 40 guesses with the bonds half made, and refined the lowest, which it also tried at 24 other places. Another learned potential climbed from 32 copies of the lowest tops. DFT tried 3 of the lowest paths, and a lower one may exist. Moves between sites and conformers are taken to be faster than the step. One calculator jumped between all these structures, which is the likely cause of any warning on its trajectory's energy.", "known_errors": ["Against 15 barriers of small molecules on Ru, Rh, Ir and NiAl, derived from measurements (three are those of functionals that match molecular beams, one of them RPBE), the mean absolute error was 0.41 eV (46% of the mean size) in rev-vdW-DF2, 0.50 (55%) in r²SCAN+rVV10, 0.35 (39%) in optB88-vdW and 0.16 (18%) in RPBE. On average rev-vdW-DF2 put the 7 from the gas 0.56 eV (77%) too low, the 5 splittings on the surface 0.29 eV (31%) too low and the 3 recombinations 0.28 eV (22%) too high. In rev-vdW-DF2, 29 differences between them of over 0.2 eV (0.87 on average) were 58% off, and 86% had the right sign. So rev-vdW-DF2 missed our pass mark (0.2 eV and 25%, with differences under 50% off and 85% right in sign). RPBE met it. Trends between faces are barely tested. No measured case had a halogen, a precursor or a large ligand, or was on Mo or a silicide.", "A random 162 steps were searched again on PET-MAD alone, about three times as hard and from another seed. In rev-vdW-DF2 its top was over 0.1 eV lower (about 14% of a typical barrier) in 24, and that much higher in 11. Only 10 of the lower ones were converged saddles that lead to the products, and those were at most 0.5 eV lower.", "As a test of the program alone, VASP made r²SCAN+rVV10 single points on the same structures for 1099 steps of smaller fragments without spin. Its barriers differed from our DFT code's by a mean 0.004 eV (0.6% of their mean size), and by at most 0.03."], "outcome": "The top is a saddle that was converged on DFT's forces, with a negative curvature along its mode. DFT relaxations from its two sides gave the structures before and after it. Those could stop at 0.05 eV/Å, so either may be a shelf and no true minimum.", "top_above_the_reactants_eV": {"rev-vdW-DF2": 0.78, "r²SCAN+rVV10": 0.78, "optB88-vdW": 0.87, "RPBE": 0.95, "range": "0.17 eV, 20% of their mean size (0.09 eV without RPBE)"}, "reaction_energy_eV": {"rev-vdW-DF2": -0.15, "r²SCAN+rVV10": -0.14, "optB88-vdW": -0.11, "RPBE": -0.04, "range": "0.11 eV, 100% of their mean size (0.04 eV without RPBE)", "signs": "agree"}, "rates": {"about": "By transition-state theory, at kT/h over the highest in free energy of the top and the two sides, with no tunnelling, diffusion or count of equivalent paths. Where two fragments meet, a constant is per site, and is to be multiplied by both coverages. The adsorbate's atoms vibrate harmonically on a rigid slab, with imaginary modes and those under 50 cm⁻¹ raised to that, which understates the entropy of what is loosely bound.", "°C": [200, 300, 400], "forward": {"rev-vdW-DF2_zero_point_change_to_the_top_eV": -0.12, "rev-vdW-DF2_prefactor_over_the_top_at_300_°C_per_s": "3.9e+12", "log10_rate_constant_per_s": {"rev-vdW-DF2": [5.6, 6.8, 7.7], "r²SCAN+rVV10": [5.5, 6.8, 7.7], "optB88-vdW": [4.6, 6.0, 7.0], "RPBE": [3.7, 5.3, 6.4], "range": [1.9, 1.5, 1.3], "range_without_RPBE": [1.0, 0.8, 0.7]}}, "backward": {"rev-vdW-DF2_zero_point_change_to_the_top_eV": -0.02, "rev-vdW-DF2_prefactor_over_the_top_at_300_°C_per_s": "9.5e+12", "log10_rate_constant_per_s": {"rev-vdW-DF2": [3.2, 5.0, 6.2], "r²SCAN+rVV10": [3.3, 5.1, 6.3], "optB88-vdW": [2.7, 4.5, 5.8], "RPBE": [2.6, 4.4, 5.7], "range": [0.7, 0.7, 0.6], "range_without_RPBE": [0.6, 0.6, 0.5]}}}, "in_rev-vdW-DF2": {"apart": {"CHCHCHCHC(C)O*": "C to 4 Ir; C to 1 Ir (×3); C to 2 Ir", "CCHCHCHC(C)O*": "C to 3 Ir (×2); C to 1 Ir (×3)", "H*": "H to 2 Ir"}, "along_the_path": {"before": {"eV_against_the_top_on_the_structures_mesh": -0.57, "parting_C10–H11_Å": 1.1, "bonded": "C to 4 Ir; C to 1 Ir (×3); C to 2 Ir"}, "top": {"eV_against_the_top_on_the_structures_mesh": 0.0, "parting_C10–H11_Å": 1.49, "bonded": "C to 4 Ir; C to 1 Ir (×3); C to 3 Ir; H to 1 Ir"}, "after": {"eV_against_the_top_on_the_structures_mesh": -0.59, "parting_C10–H11_Å": 3.01, "bonded": "C to 4 Ir; C to 1 Ir (×3); C to 3 Ir; H to 2 Ir"}}, "at_the_top": {"bonds_to_the_slab_Å": {"C1–Ir(s)": [2.1, 2.13, 2.18, 2.22], "C4–Ir(s)": [2.15], "C6–Ir(s)": [2.25], "C8–Ir(s)": [2.22], "C10–Ir(s)": [1.97, 2.02, 2.4], "H11–Ir(s)": [1.71]}, "own_bonds_Å": {"C1–C2": 1.5, "C2–O3": 1.22, "C2–C4": 1.5, "C4–C6": 1.49, "C6–C8": 1.42, "C8–C10": 1.44}, "bader_charge_e": -0.86, "bader_charges_e": {"C1": -0.46, "C2": 0.99, "O3": -1.07, "C4": -0.1, "C6": -0.06, "C8": -0.05, "C10": -0.33}, "work_function_eV": {"clean": 5.53, "with_it": 5.42}, "d_band_centre_of_the_bonded_atoms_when_clean_eV": -2.08, "largest_move_of_a_slab_atom_Å": 0.2, "wavenumbers_cm-1": "836i 84 170 206 216 306 334 363 378 460 484 506 574 607 625 687 717 844 881 906 947 1004 1106 1129 1194 1206 1353 1392 1627 1794 2993 3015 3053", "structure_Å": "C1 0.00 0.00 0.25; C2 0.41 0.84 1.43; O3 -0.35 1.03 2.37; C4 1.78 1.43 1.34; H5 1.93 2.21 2.11; C6 2.81 0.36 1.39; H7 2.44 -0.66 1.59; C8 4.20 0.53 1.66; H9 4.76 -0.29 2.12; C10 4.92 1.71 1.23; H11 6.32 1.62 1.74; Ir(s) -0.58 1.40 -1.31; Ir(s) 1.48 -0.33 -1.37; Ir(s) 0.05 -2.12 0.01; Ir(s) -2.04 -0.42 0.01; Ir(s) 1.90 2.29 -0.63; Ir(s) 3.95 0.42 -0.55; Ir(s) 4.32 3.19 0.08; Ir(s) 6.53 1.34 0.07"}}, "run_times": ["a search for a fragment's poses with the learned potential PET-MAD (83 atoms): 1,039 s on 16 vCPUs (Intel Xeon).", "a search for a step's saddles with the learned potential PET-MAD (83 atoms): 955 s on 16 vCPUs (AMD EPYC).", "rev-vdW-DF2 search for a saddle and its ends in our DFT code, with the learned potential PET-MAD choosing the steps (83 atoms): 764 s on 16 vCPUs (AMD EPYC).", "rev-vdW-DF2 relaxation of a slab in our DFT code (72 atoms): 37 s on 16 vCPUs (AMD EPYC).", "rev-vdW-DF2 single point on a slab in our DFT code, with a search for lower electronic states, 3 runs (72 to 83 atoms): 23 to 331 s each on 16 vCPUs (AMD EPYC).", "r²SCAN+rVV10 single point on a slab in our DFT code, with a search for lower electronic states, 2 runs (72 to 83 atoms): 120 to 200 s each on 16 vCPUs (AMD EPYC).", "optB88-vdW single point on a slab in our DFT code, with a search for lower electronic states, 2 runs (72 to 83 atoms): 48 to 53 s each on 16 vCPUs (AMD EPYC).", "RPBE single point on a slab in our DFT code, with a search for lower electronic states, 2 runs (72 to 83 atoms): 37 to 99 s each on 16 vCPUs (AMD EPYC, Intel Xeon).", "searches for saddles and their ends with a learned potential, and not DFT (83 atoms): 24 s on one shared H100.", "rev-vdW-DF2 force constants of an adsorbate by finite differences in our DFT code, 2 runs (83 atoms): 698 to 774 s each on 16 vCPUs (AMD EPYC, Intel Xeon)."]}